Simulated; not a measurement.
{"formula": "TaVNi", "space_group": "Amm2", "property": "orbital make-up of the electronic states", "method": {"name": "r²SCAN, with Löwdin's projections of the states", "program": "our DFT code", "known_error": "In our tests on 61 crystals, our DFT code and VASP agreed within 0.05 eV on a centre and 1 point on a share nine times in ten, but another choice of orbitals often changes a share by 10 to 60% of itself, and typically moves a centre by 0.1 eV, or by 0.3 for an early metal's d and 0.7 for a metal's p."}, "notes": ["Our DFT code projects the states on free atoms' orbitals, made orthogonal by Löwdin's method, and our own script averages over energy, so counts and shares are approximate.", "A shell's centre is the mean energy of the middle 80% of its filled states, over all its element's atoms, and its marks are the means around their 10% and 90% points. Its count includes its share of the bonds, so a formally empty shell has one too.", "Energies are from the Fermi level, and states are counted down to −12 eV, or −17 for Ta 5d and V 3d. A shell may have gaps between its marks, so its centre is a mean and needn't be a level. Weight in a distant band can pull a mark far out, and the centre too.", "Densities of states are of both spins, and are converged to about 5%, except beside narrow peaks and in dips. Those at the Fermi level are averaged over about 0.1 eV, so beside a steep edge they take in its tail.", "The rest of the states lies in shells that aren't named, such as most elements' outer s, or in no orbital, as between the atoms. Most metals' empty p shells aren't projected on, so their neighbours' counts and shares take in part of that weight.", "These states are calculated without spin–orbit coupling, which would split Ta 5d."], "structure": {"cell": {"a": 8.008, "b": 4.878, "c": 8.439}, "sites": [["Ta", "4c", 0.1942, 0, 0], ["Ta", "4c", 0.3157, 0, 0.3347], ["V", "2a", 0, 0, 0.4868], ["V", "2b", 0.5, 0, 0.8149], ["V", "4d", 0, 0.2457, 0.2459], ["Ni", "4c", 0.2556, 0, 0.6595], ["Ni", "4e", 0.5, 0.2444, 0.0633]], "relaxed_in": "r²SCAN", "starting_structure": "a calculated one from the Materials Project"}, "values": {"filled_shells": {"Ta 5d": {"electrons_per_atom": 4.1, "centre_eV": -2.21, "lower_mark_eV": -4.5, "upper_mark_eV": -0.4}, "V 3d": {"electrons_per_atom": 4.0, "centre_eV": -1.86, "lower_mark_eV": -4.0, "upper_mark_eV": -0.4}, "Ni 3d": {"electrons_per_atom": 8.7, "centre_eV": -2.6, "lower_mark_eV": -4.0, "upper_mark_eV": -1.0}}, "states_at_the_fermi_level_per_eV_per_atom": 0.86, "mean_states_per_eV_per_atom_in_ranges_from_the_fermi_level": {"−1.5 to 0 eV": 1.14, "−0.3 to 0 eV": 1.0, "0 to 0.3 eV": 1.04, "0 to 1.5 eV": 0.9}, "shares_at_the_fermi_level_percent": {"V 3d": 37, "Ta 5d": 32, "Ni 3d": 23, "the rest": 8}, "states_at_the_fermi_level_per_eV_per_atom_of_its_element": {"Ta 5d": 0.83, "V 3d": 0.94, "Ni 3d": 0.6}}, "ground_state": {"method": "r²SCAN", "program": "our DFT code", "energy_above_hull_meV_per_atom": 12, "magnetic_order": "none"}, "notes_on_the_results": {"notes": ["Within 1.5 eV of the Fermi level the density of states, per eV and atom and averaged over about 0.1 eV, is highest (1.45) at the lower end of that range. Within 1.5 eV of the Fermi level it is lowest (0.55) at +1.05 eV."]}, "run_times": {"this_property": ["Our DFT code, r²SCAN single point with density of states (12 atoms, 405 k-points, 2,048-point k-mesh for the density of states): 76 s on 16 vCPUs (AMD EPYC)."]}}